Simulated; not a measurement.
{"formula": "Sc0.25Ti0.75Te", "space_group": "P6_3/mmc", "property": "random alloy", "of": {"alloy": "Sc1-xTixTe", "x": 0.75}, "method": {"name": "r²SCAN+rVV10 on a special quasirandom cell of 64 atoms, at 0 K and without the entropy of mixing", "program": "The DFT code, and icet 4.0 for the arrangement", "known_error": "We have no test on such alloys, and in our tests on eight alloys of two metals, the mixing energy missed the measured or fitted one by 17 meV per atom on average, and by 48 in Cu–Au."}, "notes": ["The cell's spins were started in the antiferromagnetic order that was found for TiTe. No other start was tried, so a lower state may exist, and a real alloy's spins may be disordered. The mixing energy is taken from each end member's own lowest state, which for ScTe has no moments.", "In our tests on metals, r²SCAN made strong magnets' moments 14% too large on average, and gave moments to many that have no magnetic order, which can also shift a mixing energy.", "Without a U, r²SCAN's gap in a compound with moments on an open d shell can be several times too narrow, or missing.", "The distances are means over each shared site's 6 nearest atoms.", "The formation energy is relative to hcp Sc (ferromagnetic in r²SCAN+rVV10, unlike the real metal; the moments lower that metal by about 40 meV per Sc atom), ω-Ti (lower in r²SCAN+rVV10 than its usual form) and trigonal Te."], "caution": "Some of these results are doubtful; see the notes after them.", "structure": {"cell": {"a": 3.958, "c": 6.852}, "sites": [[{"Sc": 0.25, "Ti": 0.75}, "2a", 0, 0, 0], ["Te", "2c", "1/3", "2/3", 0.25]], "relaxed_in": "r²SCAN+rVV10", "starting_structure": "one between the relaxed ScTe and TiTe, both begun in the structure of ScTe, which is a calculated one from the Materials Project"}, "values": {"mixing_energy_meV_per_atom": -13.9, "interaction_parameter_eV_per_shared_site": -0.149, "formation_energy_eV_per_atom": -0.941, "net_spin_moment_μB_per_atom": null, "mean_sizes_of_spin_moments_in_atomic_spheres_μB": {"Sc": 0.09, "Ti": 1.24}, "density_g_per_cm3": 6.24, "volume_Å3_per_atom": 23.24, "volume_above_vegards_law_percent": -0.4, "mean_nearest_neighbour_distances_Å": {"Sc–Te": 2.91, "Ti–Te": 2.87}}, "ground_state": {"method": "r²SCAN+rVV10", "program": "dft", "energy_above_hull_meV_per_atom": 62}, "notes_on_the_results": {"notes": ["By a learned potential, TiTe would distort in this structure and gain 73 meV per atom. Its energy and volume leave that out, while the alloy's cell was free to distort, so the mixing energy may be too low, and the departure from Vegard's law may be the distortion's.", "Among measured and predicted phases the hull is of Ti5Te4 (I4/m), Sc2Te3 (Fddd) and Ti3Te4 (C2/m), and lies 76 meV per atom below the end members in this structure, from which the mixing energy is taken.", "The mixing energy takes the end members on the cell's own k-points, and would be −13.8 meV per atom with them on their usual meshes. In our tests on small cells of metals, the k-points left errors of up to 4 meV per atom in the mixing energy.", "The cell's net moment of 0.05 μB per atom doesn't count as a value, since it depends on how this one arrangement shares the atoms between the two directions of spin.", "The structure is the supercell's average, in ScTe's symmetry, and the atoms lie up to 0.35 Å from its sites. A learned potential took the relaxation's first steps, and DFT finished it."]}, "run_times": {"this_property": ["r²SCAN+rVV10 single point, 38 runs: from 4 s (4 atoms, 405 k-points, light settings) to 17 s (8 atoms, 300 k-points, spin-polarised, light settings) on 4 vCPUs (AMD EPYC), summing to 5.7 min.", "r²SCAN+rVV10 single point, 21 runs (spin-polarised): from 6 s (8 atoms, 250 k-points, light settings) to 11 min (64 atoms, 4×4×4 k-mesh) on 16 vCPUs (AMD EPYC), summing to 16 min.", "r²SCAN+rVV10 relaxation, 3 runs (4 atoms): from 8 s (486 k-points, 4 steps) to 13 s (500 k-points, spin-polarised, 5 steps) on 4 vCPUs (AMD EPYC), summing to 32 s.", "r²SCAN+rVV10 relaxation, 14 runs: from 9 s (4 atoms, 3,240 k-points, 5 steps) to 7.3 min (64 atoms, 3×3×3 k-mesh, spin-polarised, 6 steps) on 16 vCPUs, summing to 11 min.", "r²SCAN+rVV10 single point with band energies (4 atoms, 600 k-points, bands at 188 k-points): 12 s on 4 vCPUs (AMD EPYC).", "r²SCAN+rVV10 single point with band energies (8 atoms, 2,000 k-points, bands at 224 k-points, spin-polarised): 36 s on 16 vCPUs (AMD EPYC).", "r²SCAN+rVV10 single point with density of states (4 atoms, 1,764 k-points): 8 s on 4 vCPUs (AMD EPYC).", "r²SCAN+rVV10+SOC single point with density of states (4 atoms, 1,764 k-points): 7 s on 16 vCPUs (AMD EPYC).", "The learned potential PET-MAD, first guess at the structure, which DFT may not use (4 atoms): 11 s on 4 vCPUs (Intel Xeon).", "The learned potential PET-OMat, relaxations of the shaken end members, with the choice of their supercell (64 atoms): 55 s on 4 vCPUs (Intel Xeon).", "icet and the learned potential PET-OMat, search for a special quasirandom structure, and its relaxation to start DFT from (64 atoms): 24 s on 4 vCPUs (Intel Xeon).", "Together these used 8.0 vCPU-hours.", "Of these, the runs added for a random alloy's supercell (methods run: r²SCAN+rVV10, a learned potential) used 7.9 vCPU-hours.", "A calculation may also rest on runs that weren't added for it.", "Its runs, timed or not, include those on its pure end members."]}}